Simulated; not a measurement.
{"formula": "Ba3Au4Bi4", "space_group": "Immm", "property": "Mössbauer parameters", "of": {"nucleus": "197Au"}, "method": {"name": "r²SCAN+rVV10", "program": "dft", "known_error": "Those of linear gold(I) were 11 to 38% too small, and those of square-planar gold(III) up to 1.9 mm/s off, most of all where the measured one is near zero."}, "notes": ["Spin–orbit coupling is left out, which can move the gradients at and beside Au and Bi. In our tests it moved some heavy elements' by next to nothing, and Bi's in Bi₂Se₃ by over half.", "The line was fitted to shifts from −1.47 to +2.45 mm/s, so one outside that range may be further off."], "structure": {"cell": {"a": 4.879, "b": 4.978, "c": 28.219}, "sites": [["Ba", "2a", 0, 0, 0], ["Ba", "4j", 0.5, 0, 0.345], ["Au", "4i", 0, 0, 0.2527], ["Au", "4j", 0.5, 0, 0.0982], ["Bi", "4i", 0, 0, 0.4456], ["Bi", "4j", 0.5, 0, 0.1966]], "relaxed_in": "r²SCAN+rVV10", "starting_structure": "a calculated one from the Alexandria database"}, "values": {"sites": {"Au1": {"isomer_shift_mm_per_s": null, "quadrupole_splitting_mm_per_s": -0.79, "Vzz_1e21_V_per_m2": -7.43, "asymmetry": 0.11, "Vzz_axis": "along c"}, "Au2": {"isomer_shift_mm_per_s": null, "quadrupole_splitting_mm_per_s": 2.62, "Vzz_1e21_V_per_m2": 24.7, "asymmetry": 0.02, "Vzz_axis": "along a"}}}, "ground_state": {"method": "r²SCAN+rVV10", "program": "dft", "energy_above_hull_meV_per_atom": 73, "magnetic_order": "none"}, "notes_on_the_results": {"notes": ["The parameters are for atoms at rest. Velocities are for the γ ray of 77.3 keV. The splitting has the sign of eQVzz, for the ground level's tabulated quadrupole moment Q of +547 mb (Stone, IAEA, INDC(NDS)-0833, 2021). A site's number counts its element's sites in the structure's order.", "At Au1 the isomer shift comes out as +2.30 mm/s.", "At Au2 the isomer shift comes out as +3.41 mm/s.", "By Löwdin's projections in the DFT code, Au1's d orbitals hold 9.73 electrons, and dxy + dx²−y² − (dxz + dyz)/2 − dz² is +0.01, with z along the axis of Vzz; Au2's d orbitals hold 9.71 electrons, and dxy + dx²−y² − (dxz + dyz)/2 − dz² is −0.06, with z along the axis of Vzz. These counts move charge from anions to cations, so they compare only between sites with like neighbours, and to about 0.03 electron. A positive imbalance makes Vzz more positive, but uneven p orbitals, which aren't counted, often outweigh it.", "The isomer shift is against a source in Pt, from the density at the nucleus by a straight line that is fitted to the measured shifts of 12 sites. It misses those by nearly a fifth of their range, so the shift isn't given as a value.", "The remaining notes are on the crystal's structure and ground state.", "Spin–orbit coupling takes the ground state's density of states at the Fermi level from 0.22 to 0.28 per eV per atom."]}, "run_times": {"this_property": ["r²SCAN+rVV10 single point with electric field gradients (11 atoms, 640 k-points): 3.6 min on 4 vCPUs (Intel Xeon).", "r²SCAN+rVV10 single point with electric field gradients on a coarser k-mesh as a check (11 atoms, 256 k-points): 92 s on 4 vCPUs (Intel Xeon).", "r²SCAN+rVV10 single point (11 atoms, 256 k-points): 25 s on 16 vCPUs (AMD EPYC).", "Together these used 27 vCPU-minutes."]}}